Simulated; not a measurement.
{"formula": "SrRuO3", "space_group": "Pm-3m", "property": "surface energy and work function", "of": {"face": "(2 2 1)", "termination": "half a plane of RuO2, with SrO at 0.66 Å beneath it as cut"}, "method": {"name": "r²SCAN on a slab", "program": "dft", "known_error": "In our r²SCAN tests on four faces of Fe and Ni, work functions were 0.25 to 1.0 eV too low, and Fe's mean surface energy matched measurement; other magnets' are untested."}, "notes": ["Those differ slightly, which adds to the error of any difference between the runs, and can by itself fail a check.", "The slab was started in the crystal's magnetic order, and no other was tried at the face.", "The surface stress is rough: in our test on one face of a metal, it went from 0.8 to 1.9 N/m with the mesh and the thickness.", "The moments are sizes, for each element's outermost atoms, however deep those lie. Each is within a sphere whose radius is about 0.4 of its atom's shortest bond, so a change in that bond at the face changes the value by that alone.", "The cut leaves half of one plane on each side, and a face that ends in a whole plane can have very different values.", "The cut breaks 25.8 Sr–O (2.78 Å) and 10.7 Ru–O (1.97 Å) bonds per nm², for the two new faces together.", "The slab is bare and stoichiometric. A learned potential (PET-OMat) chose its cut and starting positions, from which r²SCAN relaxed it, with its middle held. A reconstruction may have been missed, and no other thickness was tried.", "The remaining notes are on the crystal's structure and ground state.", "A real form can lie above another if it is made at high pressure or temperature. DFT can also misrank two forms, as r²SCAN puts rutile above anatase, and hcp Co above bcc.", "Without a U, r²SCAN can turn an insulating oxide or halide with moments into a metal.", "r²SCAN can give a metal moments that are too large, or that the real one lacks, and can choose the wrong order."], "caution": "Some of these results are doubtful; see the notes after them.", "structure": {"cell": {"a": 3.938}, "sites": [["Sr", "1a", 0, 0, 0], ["Ru", "1b", 0.5, 0.5, 0.5], ["O", "3c", 0, 0.5, 0.5]], "relaxed_in": "r²SCAN", "starting_structure": "a calculated one from the Materials Project", "slab": {"atoms": 80, "thickness_A": 10.5, "surface_cell": {"a": 5.57, "b": 16.71, "gamma": 90.0}}}, "values": {"surface_energy_J_per_m2": null, "work_function_eV": 4.18, "tensile_surface_stress_averaged_over_directions_N_per_m": 0.1, "outer_atoms_move_out_from_slab_middle_A": {"Ru": -0.48, "O": -0.37}, "moment_within_spheres_of_topmost_atoms_μB": {"Ru": 0.43}, "their_moment_within_spheres_in_the_crystal_μB": {"Ru": 1.17}}, "measured": ["Measured on SrRuO3 (Pnma): work function 5.3 eV.", "Measured on SrRuO3 (Pnma): work function 5.3 eV (approximate value)."], "ground_state": {"method": "r²SCAN", "program": "dft", "energy_above_hull_meV_per_atom": 26, "magnetic_order": "ferromagnetic"}, "notes_on_the_results": {"notes": ["Relaxed in a learned potential, the crystal would itself distort in this face's cell. That may have lowered the surface energy by up to 0.15 J/m², so it isn't given as a value. The slab's free planes may have distorted too, so its other values are less sure.", "Another cut of this face gives 1.51 J/m², as the mean of its two sides.", "The remaining notes are on the crystal's structure and ground state.", "The crystal lies 26 meV per atom above another structure of this formula, one from the Materials Project in space group Pnma.", "The ground state leaves out spin–orbit coupling, which is strong on Ru, and can change or remove the moments, and with them the order and any gap."]}, "run_times": {"this_property": ["The learned potential PET-OMat, first guess at the structure, which DFT may not use (5 atoms): 8 s on 4 vCPUs (AMD EPYC).", "The learned potential PET-OMat, screening and relaxations of candidate slabs, 3 runs (at most 96 atoms): from 63 s (1 face) to 4.1 min (7 faces) on 16 vCPUs (AMD EPYC), summing to 7.7 min.", "r²SCAN relaxation in a fixed cell, 3 runs (spin-polarised, cell with vacuum): from 25 s (15 atoms, 100 k-points, 7 steps) to 6.0 min (80 atoms, 21 k-points, 7 steps) on 16 vCPUs (AMD EPYC), summing to 9.4 min.", "r²SCAN single point, 8 runs (spin-polarised): from 19 s (15 atoms, 196 k-points, cell with vacuum) to 8.8 min (80 atoms, 40 k-points, cell with vacuum) on 16 vCPUs (AMD EPYC), summing to 25 min.", "r²SCAN single point, 3 runs (5 atoms, spin-polarised): from 27 s (3,332 k-points) to 1.7 min (5,000 k-points) on 4 vCPUs (AMD EPYC), summing to 3.4 min.", "r²SCAN relaxation in a fixed cell, 3 runs (spin-polarised, cell with vacuum): from 16 min (40 atoms, 49 k-points, 9 steps) to 27 min (30 atoms, 50 k-points, 6 steps) on 16 vCPUs (AMD EPYC), summing to 62 min.", "Together these used 28 vCPU-hours.", "These runs were for 6 cuts of its faces together."]}}